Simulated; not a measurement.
{"formula": "Cr2O3", "space_group": "R-3c", "property": "the electronic and static permittivities, Born charges and optical vibrations at Γ", "method": {"name": "the dielectric response, starting from the crystal as relaxed in r²SCAN+rVV10", "program": "our DFT code", "run_in": "PBEsol+U", "as_run": ["Perturbation theory here doesn't take r²SCAN+rVV10 with spin, so the crystal was relaxed again in PBEsol+U, with a U of 2.8 eV on Cr. Its cell is then 1.0% larger, and its gap on the k-mesh is 2.66 eV."], "in_general": "Perturbation theory gives the electronic permittivity and Born charges, without dispersion corrections. Where it can't take the ground state's functional, the crystal is relaxed in another. Harmonic vibrations give the ions' part. Against measurements, r²SCAN's electronic permittivity was typically 5% off (HSE06's 2%), at worst 31% high or 66% low, and the top frequency 3%. Across 120 crystals, r²SCAN's static permittivity was typically 4% off below 20, and 21% above. Our DFT code gives the electrons' response and force constants. A repeat uses VASP. Our own scripts take slopes where VASP gives only forces or Berry phases, impose symmetry and sum rules, find the modes, and apply Gonze and Lee's formulas.", "caveats": ["In our tests on other crystals, without a U, PBEsol's electronic permittivity was typically 10% above measurement, and more at narrow gaps."]}, "notes": ["Our DFT code calculated the response to a field and the vibrations at Γ by perturbation theory in PBEsol+U, for the relaxed crystal, in its magnetic order."], "values": {"electronic_permittivity": 6.67, "static_permittivity": 11.2, "refractive_index": 2.582, "birefringence": 0.07, "lowest_optical_vibration_at_Γ_in_cm⁻¹": 257, "highest_vibration_at_Γ_without_the_longitudinal_shift_in_cm⁻¹": 658, "highest_vibration_at_Γ_with_the_longitudinal_shift_in_cm⁻¹": 710}, "structure": {"cell": {"a": 4.931, "c": 13.609}, "sites": [["Cr", "12c", 0, 0, 0.1531], ["O", "18e", 0.3079, 0, 0.25]], "relaxed_in": "r²SCAN+rVV10", "starting_structure": "a measured one from the Crystallography Open Database"}, "notes_on_the_results": {"notes": ["Perturbation theory here doesn't take r²SCAN+rVV10 with spin, so the crystal was relaxed again in PBEsol+U, with a U of 2.8 eV on Cr. Its cell is then 1.0% larger, and its gap on the k-mesh is 2.66 eV. In our tests on other crystals, without a U, PBEsol's electronic permittivity was typically 10% above measurement, and more at narrow gaps.", "Electronic permittivity ε∞, with the ions held: 6.55 in the plane of a and b and 6.91 along c, with a mean of 6.67. Well below the gap and above the vibrations, the mean gives a refractive index of 2.582, and the birefringence is 0.070, with the higher index for a field along c.", "Born charges in e, as means over directions: Cr +3.06, O −2.04 (principal values −2.81, −2.34 and −0.97).", "Static permittivity, with the ions free and the cell held: 10.6 in the plane of a and b and 12.4 along c, with a mean of 11.2. Of the 4.51 that the ions add to the mean, 2.01 comes from the vibration at 532 cm⁻¹ (kinetic energy 80% O and 20% Cr), 1.50 from that at 530 cm⁻¹ (82% O and 18% Cr) and 0.64 from that at 609 cm⁻¹ (89% O and 11% Cr). The lowest vibration that adds 0.1 or more is at 403 cm⁻¹ (87% O and 13% Cr), and adds 0.33. The polar vibrations' mean frequency, weighted by what each adds and taken over inverse squares, is 525 cm⁻¹.", "Optical vibrations at Γ, without the longitudinal shift, run from 257 to 658 cm⁻¹, and number 27. The lowest one's kinetic energy is 94% Cr, and the highest one's 100% O. With the field that a long polar wave brings, the highest frequency in any direction is 710 cm⁻¹, and that vibration's kinetic energy is 72% O and 28% Cr."]}, "run_times": {"this_calculation": ["Our DFT code, PBEsol+U single point, 2 runs (10 atoms, spin-polarised): 9 s (100 k-points) and 21 s (432 k-points) on 4 vCPUs (Intel Xeon).", "Our DFT code, PBEsol+U relaxation (10 atoms, 100 k-points, spin-polarised, 5 steps): 22 s on 4 vCPUs (Intel Xeon).", "Our DFT code, PBEsol+U single point with band energies, 3 runs (10 atoms, 432 k-points, spin-polarised): from 25 s (bands at 31 k-points) to 1.7 min (bands at 92 k-points) on 4 vCPUs (Intel Xeon), summing to 3.4 min.", "Our DFT code, PBEsol+U DFPT Γ-point phonons, permittivity and Born charges with their ground state (10 atoms, 196 k-points, spin-polarised): 7.2 min on 16 vCPUs (Intel Xeon).", "Together these used 2.2 vCPU-hours."]}}